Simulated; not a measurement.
{"reaction": "Al(NEtMe)3 → Al(NEtMe)2 + NEtMe", "what": "Loss of NEtMe from tris(ethylmethylamido)aluminium as a radical, in the gas", "ligands": {"NEtMe": "ethylmethylamido"}, "about": "Each species is calculated as one uncharged molecule in vacuum, in its lowest form found, whatever its form in a real solid, liquid or vapour. Molecules are chosen to fill series, and some have never been made.", "series": ["Loss of NEtMe from M(NEtMe)3 as a radical, in the gas", "Loss of X from AlX3 as a radical, in the gas", "Loss of NEtMe from Al(NEtMe)Z2 as a radical, in the gas"], "method": {"program": "The DFT code, in Gaussian basis sets, with all electrons and scalar relativity (X2C).", "structures": "Shapes, conformers and spins were searched with the learned potential OrbMol-v2. The lowest few of each spin were then relaxed in PBE0-D3(BJ), which also gave the harmonic vibrations. That used x2c-TZVPPall on C and H, and the energies' basis on other atoms.", "energies": "Single points on those structures, each with a search for lower electronic states, in x2c-TZVPPall (quadruple zeta from K on) with added diffuse functions, and with no counterpoise correction. Open shells are unrestricted, and so is a singlet where that lowers it. Each species has the spin that is lowest in ωB97M-V, which is the main method. ωB97M(2) is a double hybrid.", "CCSD(T)": "On restricted Hartree–Fock orbitals, in x2c-TZVPPall, plus MP2's change on going to x2c-QZVPPall with added diffuse functions. Hf to Hg instead have cc-pwCVTZ-PP and cc-pwCVQZ-PP, with core potentials. The valence is correlated, with any shells just under it, and the rest is frozen. It isn't extrapolated to a complete basis.", "thermal_terms": "An ideal gas at 1 bar, of rigid rotors with PBE0-D3(BJ)'s unscaled harmonic vibrations. The entropy of modes under about 100 cm⁻¹ is damped by Grimme's formula. Only one conformer counts, so entropies and free energies of floppy molecules are rough. All the methods share these terms, and the spin–orbit shift.", "charges_and_bond_orders": "Intrinsic charges and spin populations come from the DFT code's own form of intrinsic atomic orbitals, and bond orders are Wiberg–Mayer indices in similar orbitals.", "spin_orbit_coupling": "Only degenerate radicals' first-order lowering is counted, from their PBE0 orbitals, or for a free atom from the DFT code's built-in PBE atom."}, "check_against_measurements": "This reaction counts as unchecked, as the check had too few cases like it. On 36 measured main-group bond enthalpies (nearly all to H, halogens or alkyls, and none of them to Ga or In), ωB97M-V is off by a mean of 10 kJ/mol (3.1%), and passes the marks that were set beforehand.", "check_of_the_search": "Of 139 random reactions that were searched again, with 2.5 times the effort and other random starts, 0 of 263 species and 2 of 32 saddles came out over 4 kJ/mol lower. The largest fall in a barrier was 41 kJ/mol (13%). The reaction enthalpies moved by a mean of 0.1 kJ/mol (0.04%). That leaves out 1 whose repeat hadn't ended.", "products_less_reactants": {"enthalpy_at_298_K_kJ_per_mol": {"ωB97M-V": 393.4, "PBE0-D3(BJ)": 360.2, "r²SCAN-D4": 348.7, "ωB97M(2)": 385.2, "CCSD(T)": 385.4}, "agreement": "The 5 values agree on its sign. They span 45 kJ/mol, or 11% of ωB97M-V's.", "its_parts_kJ_per_mol": {"ωB97M-V electronic energy": 406.5, "spin–orbit shift": 0.0, "PBE0-D3(BJ) zero-point energy": -14.9, "heating to 298 K": 1.7}, "PBE0-D3(BJ)_entropy_at_298_K_J_per_mol_K": 200, "ωB97M-V_Gibbs_energy_at_1_bar_kJ_per_mol": {"298 K": 334, "500 K": 292, "700 K": 251}, "D3(BJ)_dispersion's_part_of_PBE0's_value_kJ_per_mol": 18.8}, "the_broken_bond_in_PBE0-D3(BJ)": {"ligand": "NEtMe", "distances_Å": {"Al–N": 1.78}, "bond_order": 0.85, "relaxed_force_constant_N_per_m": 369, "ligand's_intrinsic_charge_e": -0.39, "ligand's_Bader_charge_e": -0.81, "electronic_energy_to_part_the_unrelaxed_fragments_kJ_per_mol": 383, "their_relaxation_afterwards_kJ_per_mol": {"the rest": -2, "the ligand": -9}}, "ceilings_on_the_rate": {"method": "A rough ceiling, as no path was searched: the equilibrium constant, times the rate at which the two products would rejoin if every collision of hard spheres 5 Å across did so, and at most kT/h. A barrier to rejoining, a change of spin or the need to line up makes the real rate lower, perhaps by powers of ten. It's the forward rate alone, in the high-pressure limit, so a small molecule at a reactor's pressure can be far slower, and a surface far faster. The rates aren't checked against measurements, and an error of 10 kJ/mol changes one 8-fold at 300 °C. The methods share their entropies, whose error can be tenfold too, and isn't in the spread.", "200 °C": {"log10_of_the_rate_per_s": {"ωB97M-V": -23.1, "PBE0-D3(BJ)": -19.4, "r²SCAN-D4": -18.1, "ωB97M(2)": -22.2, "CCSD(T)": -22.2}, "spread_across_methods_in_powers_of_ten": 4.9, "in_ωB97M-V": {"set_by": "the products' parting", "ΔH_kJ_per_mol": 392, "log10_of_the_prefactor_of_exp(−ΔH/RT)_per_s": 20.2}}, "300 °C": {"log10_of_the_rate_per_s": {"ωB97M-V": -15.5, "PBE0-D3(BJ)": -12.5, "r²SCAN-D4": -11.4, "ωB97M(2)": -14.7, "CCSD(T)": -14.8}, "spread_across_methods_in_powers_of_ten": 4.1, "in_ωB97M-V": {"set_by": "the products' parting", "ΔH_kJ_per_mol": 391, "log10_of_the_prefactor_of_exp(−ΔH/RT)_per_s": 20.2}}, "400 °C": {"log10_of_the_rate_per_s": {"ωB97M-V": -10.2, "PBE0-D3(BJ)": -7.6, "r²SCAN-D4": -6.7, "ωB97M(2)": -9.5, "CCSD(T)": -9.6}, "spread_across_methods_in_powers_of_ten": 3.5, "in_ωB97M-V": {"set_by": "the products' parting", "ΔH_kJ_per_mol": 390, "log10_of_the_prefactor_of_exp(−ΔH/RT)_per_s": 20.1}}}, "species": [{"species": "Al(NEtMe)3", "name": "tris(ethylmethylamido)aluminium", "formula": "C9H24AlN3", "spin": "singlet", "starts_relaxed": {"by the learned potential": 48, "by DFT, until clearly higher": 2}, "in_PBE0-D3(BJ)": {"bonds_to_the_centre": [{"ligand": "NEtMe", "count": 3, "distances_Å": {"Al–N": 1.78}, "bond_order": 0.85, "relaxed_force_constant_N_per_m": 369, "ligand's_intrinsic_charge_e": -0.39}], "angles_degrees": {"N–Al–N": [119, 120, 121]}, "centre's_charge_e": {"intrinsic": 1.17, "Bader": 2.43}, "dipole_moment_D": 0.04, "highest_filled_level_eV": -5.9, "orbital_gap_eV": 5.63, "zero_point_energy_kJ_per_mol": 873.5, "entropy_at_298_K_J_per_mol_K": 578, "strongest_harmonic_infrared_bands_[cm⁻¹,km/mol]": [[1044, 327], [1230, 206], [2961, 243], [2973, 302], [3121, 128]], "atoms_Å": "Al 0.000 0.000 0.000; C -3.598 -1.353 0.358; C -2.723 -0.556 -0.600; N -1.341 -0.981 -0.639; C -1.148 -2.278 -1.240; H -4.620 -0.969 0.355; H -3.210 -1.286 1.377; H -3.642 -2.408 0.084; H -2.758 0.497 -0.307; H -3.159 -0.610 -1.610; H -0.084 -2.503 -1.334; H -1.583 -2.317 -2.249; H -1.600 -3.095 -0.662; C 3.287 0.055 2.126; C 2.741 -0.226 0.734; N 1.418 -0.810 0.706; C 1.367 -2.152 1.233; H 3.401 -0.861 2.709; H 4.270 0.528 2.063; H 2.621 0.722 2.678; H 2.720 0.710 0.167; H 3.448 -0.885 0.205; H 2.064 -2.821 0.706; H 0.363 -2.567 1.122; H 1.616 -2.199 2.300; C 1.643 3.552 0.269; C 0.568 2.652 0.864; N -0.085 1.775 -0.083; C -0.887 2.471 -1.060; H 2.418 2.960 -0.222; H 2.114 4.151 1.051; H 1.230 4.242 -0.468; H 1.018 2.040 1.652; H -0.184 3.285 1.362; H -0.291 3.121 -1.712; H -1.651 3.103 -0.582; H -1.404 1.760 -1.707"}}, {"species": "Al(NEtMe)2", "name": "bis(ethylmethylamido)aluminium", "formula": "C6H16AlN2", "spin": "doublet", "⟨S²⟩_in_ωB97M-V": 0.751, "starts_relaxed": {"by the learned potential": 40, "by DFT, until clearly higher": 3}, "in_PBE0-D3(BJ)": {"bonds_to_the_centre": [{"ligand": "NEtMe", "count": 2, "distances_Å": {"Al–N": 1.79}, "bond_order": 0.92, "relaxed_force_constant_N_per_m": 344, "ligand's_intrinsic_charge_e": -0.38}], "angles_degrees": {"N–Al–N": [121]}, "centre's_charge_e": {"intrinsic": 0.75, "Bader": 1.62}, "centre's_intrinsic_spin_population": 0.89, "dipole_moment_D": 0.64, "highest_filled_level_eV": -5.33, "orbital_gap_eV": 3.39, "zero_point_energy_kJ_per_mol": 580.9, "entropy_at_298_K_J_per_mol_K": 464, "strongest_harmonic_infrared_bands_[cm⁻¹,km/mol]": [[1032, 188], [1223, 115], [1252, 67], [2977, 346], [3123, 125]], "atoms_Å": "Al 0.000 0.000 0.000; C 1.345 3.674 0.263; C 1.208 2.509 -0.706; N 0.012 1.713 -0.520; C -1.199 2.392 -0.917; H 1.353 3.320 1.296; H 2.275 4.218 0.079; H 0.522 4.383 0.159; H 2.083 1.860 -0.611; H 1.230 2.897 -1.736; H -1.132 2.761 -1.951; H -2.053 1.711 -0.867; H -1.435 3.251 -0.277; C 3.800 -0.016 0.976; C 2.404 0.058 1.576; N 1.403 -0.706 0.860; C 1.560 -2.135 1.000; H 4.498 0.597 1.552; H 4.183 -1.037 0.973; H 3.799 0.344 -0.055; H 2.087 1.104 1.616; H 2.446 -0.286 2.621; H 0.718 -2.658 0.540; H 2.473 -2.512 0.522; H 1.596 -2.432 2.058"}}, {"species": "NEtMe", "name": "ethylmethylaminyl radical", "formula": "C3H8N", "smiles": "CC[N]C", "spin": "doublet", "⟨S²⟩_in_ωB97M-V": 0.754}], "run_times": ["search over shapes, conformers and spins, with the learned potential OrbMol-v2, 3 runs (12 to 37 atoms): 22 to 404 s each on 4 vCPUs (AMD EPYC, Intel Xeon).", "PBE0-D3(BJ) relaxations and vibrations, in the DFT code (37 atoms): 279 s on 16 vCPUs (AMD EPYC).", "single points in four functionals, with PBE0's charges and bond orders, in the DFT code (37 atoms): 208 s on 16 vCPUs (AMD EPYC).", "PBE0-D3(BJ) relaxations and vibrations, in the DFT code (25 atoms): 383 s on 8 vCPUs (AMD EPYC).", "single points in four functionals, with PBE0's charges and bond orders, in the DFT code (25 atoms): 98 s on 8 vCPUs (AMD EPYC).", "PBE0-D3(BJ) relaxations and vibrations, in the DFT code (12 atoms): 32 s on 4 vCPUs (AMD EPYC).", "single points in four functionals, with PBE0's charges and bond orders, in the DFT code (12 atoms): 47 s on 4 vCPUs (AMD EPYC).", "CCSD(T) in a triple-zeta basis, and MP2 in a quadruple-zeta one, in the DFT code (37 atoms): 57 s on one H200.", "CCSD(T) in a triple-zeta basis, and MP2 in a quadruple-zeta one, in the DFT code (25 atoms): 43 s on one H100.", "CCSD(T) in a triple-zeta basis, and MP2 in a quadruple-zeta one, in the DFT code (12 atoms): 94 s on 8 vCPUs (AMD EPYC).", "PBE0-D3(BJ) single points of the two unrelaxed fragments, in the DFT code (25 atoms): 12 s on 8 vCPUs (AMD EPYC)."]}